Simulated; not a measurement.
{"formula": "CuGaS2", "space_group": "I-42d", "property": "the gap in a hybrid whose share of exact exchange follows the crystal's screening", "method": {"name": "a dielectric-dependent hybrid, starting from the crystal as relaxed in r²SCAN", "program": "dft", "run_in": "DD-r²SCANH with spin–orbit coupling", "in_general": "DD-r²SCANH is r²SCAN with a share 1/ε∞ of exact exchange at every range. Elements beyond Ni bring spin–orbit coupling, except beside some lanthanides. Zero-point motion, narrowing wide gaps by up to 1 eV, is omitted. Allowing for both, over 39 solids (Riemelmoser et al., 2026, Nat. Commun. 17, 8323) its mean error was 0.1 eV for gaps under 4.5 eV and 0.4 above. HSE06 rivals it only below 2 eV. The DFT code gives the permittivity and the levels, and our own scripts find the band edges among them.", "caveats": ["This hybrid has no fitted number, but its authors chose r²SCAN as its base by agreement with measured band gaps, and this crystal may have been among those compared."]}, "notes": ["The DFT code calculated the crystal as relaxed in r²SCAN, with no atom moved, in the dielectric-dependent hybrid DD-r²SCANH, which here is r²SCAN with 13.5% exact exchange at every range."], "structure": {"cell": {"a": 5.319, "c": 10.513}, "sites": [["Cu", "4a", 0, 0, 0], ["Ga", "4b", 0, 0, 0.5], ["S", "8d", 0.2501, 0.25, 0.125]], "relaxed_in": "r²SCAN", "starting_structure": "a measured one from the Crystallography Open Database"}, "values": {"band_gap_by_DD-r²SCANH_in_eV": 2.23, "excess_of_the_least_direct_gap_over_the_band_gap_by_DD-r²SCANH_in_eV": 0, "electronic_permittivity_by_r²SCAN": 7.43}, "notes_on_the_results": {"notes": ["That share is the inverse of the electronic permittivity, which by perturbation theory in r²SCAN is 7.43, the mean of the principal values 7.41, 7.45 and 7.45.", "Band gap in DD-r²SCANH, with spin–orbit coupling: 2.23 eV, direct, at Γ. Without the coupling the band gap is 2.24 eV."]}, "run_times": {"this_calculation": ["r²SCAN DFPT permittivity and Born charges with their ground state (8 atoms, 147 k-points, 960-point k-mesh for the field's response in a reduced basis): 4.2 min on 16 vCPUs (Intel Xeon).", "r²SCAN-based global hybrid single point with band energies (8 atoms, 5×5×5 k-mesh, bands at 2 k-points): 30 s on 16 vCPUs (AMD EPYC).", "r²SCAN+SOC single point with band energies (8 atoms, 36 k-points, with a search for the band edges over many further k-points): 54 s on 16 vCPUs (Intel Xeon).", "r²SCAN-based global hybrid+SOC single point (8 atoms, 5×5×5 k-mesh): 4.1 min on 16 vCPUs (AMD EPYC).", "Together these used 2.6 vCPU-hours."]}}